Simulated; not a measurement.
{"formula": "Ca4GdO(BO3)3", "space_group": "Cm", "property": "infrared spectrum", "method": {"name": "r²SCAN, from the harmonic vibrations at Γ and the Born charges, with those charges from Berry phases, and with the electronic permittivity in HSE06", "program": "dft", "known_error": "In our tests of r²SCAN on 200 measured infrared and Raman lines of 41 crystals, half of the frequencies were within 1.6% and nine in ten within 7%, soft ones worst, but no intensity was compared with a measurement; none of those tests was on a magnet."}, "notes": ["In our tests HSE06's electronic permittivity was 5% below the measured one in MnO, and 7 to 25% below PBEsol+U's in four oxides.", "By symmetry, the optical modes are 27A′ + 24A″, seen in both Raman and infrared spectra.", "Only a few kinds of bond are examined in naming a mode's motion, so it may also stretch others.", "The magnetic order has less symmetry than the atoms, and the modes are averaged over its domains, so any splitting that it causes is left out.", "The lines are at their harmonic, transverse frequencies. Stability away from Γ wasn't calculated. Intensities are areas, averaged over directions and for a mole of the formula as it's written. A relative one has the largest as 100. Brackets give the direction of the field that is absorbed. Only the main shares of the kinetic energy are given.", "The remaining notes are on the crystal's structure and ground state.", "The gap in r²SCAN is typically 20 to 30% too narrow, by our tests.", "r²SCAN can choose the wrong magnetic order, or give one to a crystal that really has none."], "structure": {"cell": {"a": 8.077, "b": 15.998, "c": 3.552, "beta": 101.28}, "sites": [["Ca", "4b", 0, 0.1127, 0], ["Ca", "4b", 0.1227, 0.3175, 0.3293], ["Gd", "2a", 0.3592, 0, 0.6728], ["B", "2a", 0.7341, 0, 0.3733], ["B", "4b", 0.3093, 0.1944, 0.7549], ["O", "2a", 0.1855, 0, 0.0924], ["O", "2a", 0.5599, 0, 0.2765], ["O", "4b", 0.1521, 0.1718, 0.5572], ["O", "4b", 0.3201, 0.4253, 0.4214], ["O", "4b", 0.3279, 0.269, 0.9502], ["O", "4b", 0.4472, 0.1429, 0.7527]], "relaxed_in": "r²SCAN", "starting_structure": "a measured one from the Crystallography Open Database"}, "values": {"infrared_active_lines": 51, "strongest_line_cm-1": 1257, "its_intensity_km_per_mol": 3197, "total_intensity_km_per_mol": 13450, "highest_polar_longitudinal_frequency_cm-1": 1363, "lines": [{"frequency_cm-1": 42, "symmetry": "A″ (∥ b)", "relative_intensity": 0, "raman_active": true, "kinetic_energy": "O 49%, Ca 29%, Gd 22%"}, {"frequency_cm-1": 94, "symmetry": "A′ (⊥ b)", "relative_intensity": 1, "raman_active": true, "kinetic_energy": "Gd 54%, O 25%, Ca 18%"}, {"frequency_cm-1": 107, "symmetry": "A″ (∥ b)", "relative_intensity": 0, "raman_active": true, "kinetic_energy": "Ca 61%, O 37%"}, {"frequency_cm-1": 111, "symmetry": "A′ (⊥ b)", "relative_intensity": 1, "raman_active": true, "kinetic_energy": "Ca 57%, O 34%"}, {"frequency_cm-1": 126, "symmetry": "A′ (⊥ b)", "relative_intensity": 0, "raman_active": true, "kinetic_energy": "O 41%, Gd 27%, Ca 25%"}, {"frequency_cm-1": 129, "symmetry": "A″ (∥ b)", "relative_intensity": 8, "raman_active": true, "kinetic_energy": "O 51%, Ca 38%"}, {"frequency_cm-1": 140, "symmetry": "A″ (∥ b)", "relative_intensity": 0, "raman_active": true, "kinetic_energy": "Ca 64%, O 33%"}, {"frequency_cm-1": 151, "symmetry": "A′ (⊥ b)", "relative_intensity": 0, "raman_active": true, "kinetic_energy": "Ca 56%, Gd 26%, O 15%"}, {"frequency_cm-1": 162, "symmetry": "A″ (∥ b)", "relative_intensity": 1, "raman_active": true, "kinetic_energy": "O 52%, Gd 23%, Ca 20%"}, {"frequency_cm-1": 174, "symmetry": "A′ (⊥ b)", "relative_intensity": 5, "raman_active": true, "kinetic_energy": "O 63%, Ca 33%"}, {"frequency_cm-1": 197, "symmetry": "A″ (∥ b)", "relative_intensity": 3, "raman_active": true, "kinetic_energy": "Ca 60%, O 34%"}, {"frequency_cm-1": 211, "symmetry": "A″ (∥ b)", "relative_intensity": 4, "raman_active": true, "kinetic_energy": "O 59%, Ca 31%"}, {"frequency_cm-1": 234, "symmetry": "A″ (∥ b)", "relative_intensity": 6, "raman_active": true, "kinetic_energy": "O 63%, Ca 25%", "motion": "shifts BO₃ groups"}, {"frequency_cm-1": 242, "symmetry": "A′ (⊥ b)", "relative_intensity": 11, "raman_active": true, "kinetic_energy": "O 62%, Ca 30%"}, {"frequency_cm-1": 244, "symmetry": "A′ (⊥ b)", "relative_intensity": 4, "raman_active": true, "kinetic_energy": "O 67%, Ca 22%"}, {"frequency_cm-1": 245, "symmetry": "A″ (∥ b)", "relative_intensity": 0, "raman_active": true, "kinetic_energy": "O 53%, Ca 39%"}, {"frequency_cm-1": 249, "symmetry": "A′ (⊥ b)", "relative_intensity": 15, "raman_active": true, "kinetic_energy": "O 76%"}, {"frequency_cm-1": 257, "symmetry": "A′ (⊥ b)", "relative_intensity": 2, "raman_active": true, "kinetic_energy": "O 52%, Ca 44%"}, {"frequency_cm-1": 269, "symmetry": "A″ (∥ b)", "relative_intensity": 0, "raman_active": true, "kinetic_energy": "O 82%, Ca 17%", "motion": "turns BO₃ groups"}, {"frequency_cm-1": 279, "symmetry": "A′ (⊥ b)", "relative_intensity": 9, "raman_active": true, "kinetic_energy": "Ca 62%, O 32%"}, {"frequency_cm-1": 290, "symmetry": "A′ (⊥ b)", "relative_intensity": 7, "raman_active": true, "kinetic_energy": "Ca 46%, O 38%"}, {"frequency_cm-1": 292, "symmetry": "A″ (∥ b)", "relative_intensity": 3, "raman_active": true, "kinetic_energy": "O 60%, Ca 30%"}, {"frequency_cm-1": 295, "symmetry": "A″ (∥ b)", "relative_intensity": 10, "raman_active": true, "kinetic_energy": "O 64%, Ca 34%"}, {"frequency_cm-1": 297, "symmetry": "A′ (⊥ b)", "relative_intensity": 5, "raman_active": true, "kinetic_energy": "O 60%, Ca 31%"}, {"frequency_cm-1": 300, "symmetry": "A″ (∥ b)", "relative_intensity": 3, "raman_active": true, "kinetic_energy": "O 48%, Ca 43%"}, {"frequency_cm-1": 303, "symmetry": "A′ (⊥ b)", "relative_intensity": 2, "raman_active": true, "kinetic_energy": "O 70%, Ca 28%", "motion": "turns BO₃ groups"}, {"frequency_cm-1": 310, "symmetry": "A″ (∥ b)", "relative_intensity": 0, "raman_active": true, "kinetic_energy": "O 74%, Ca 22%", "motion": "turns BO₃ groups"}, {"frequency_cm-1": 318, "symmetry": "A′ (⊥ b)", "relative_intensity": 31, "raman_active": true, "kinetic_energy": "O 56%, Ca 37%"}, {"frequency_cm-1": 327, "symmetry": "A″ (∥ b)", "relative_intensity": 12, "raman_active": true, "kinetic_energy": "O 50%, Ca 45%"}, {"frequency_cm-1": 334, "symmetry": "A′ (⊥ b)", "relative_intensity": 2, "raman_active": true, "kinetic_energy": "O 66%, Ca 29%"}, {"frequency_cm-1": 370, "symmetry": "A′ (⊥ b)", "relative_intensity": 13, "raman_active": true, "kinetic_energy": "O 97%", "motion": "stretches Gd–O"}, {"frequency_cm-1": 377, "symmetry": "A″ (∥ b)", "relative_intensity": 2, "raman_active": true, "kinetic_energy": "O 89%"}, {"frequency_cm-1": 456, "symmetry": "A′ (⊥ b)", "relative_intensity": 8, "raman_active": true, "kinetic_energy": "O 94%", "motion": "stretches Gd–O"}, {"frequency_cm-1": 588, "symmetry": "A″ (∥ b)", "relative_intensity": 1, "raman_active": true, "kinetic_energy": "O 90%", "motion": "bends BO₃ groups"}, {"frequency_cm-1": 595, "symmetry": "A″ (∥ b)", "relative_intensity": 0, "raman_active": true, "kinetic_energy": "O 90%", "motion": "bends BO₃ groups"}, {"frequency_cm-1": 600, "symmetry": "A′ (⊥ b)", "relative_intensity": 0, "raman_active": true, "kinetic_energy": "O 89%", "motion": "bends BO₃ groups"}, {"frequency_cm-1": 607, "symmetry": "A′ (⊥ b)", "relative_intensity": 1, "raman_active": true, "kinetic_energy": "O 92%", "motion": "bends BO₃ groups"}, {"frequency_cm-1": 619, "symmetry": "A″ (∥ b)", "relative_intensity": 0, "raman_active": true, "kinetic_energy": "O 93%", "motion": "bends BO₃ groups"}, {"frequency_cm-1": 628, "symmetry": "A′ (⊥ b)", "relative_intensity": 1, "raman_active": true, "kinetic_energy": "O 90%", "motion": "bends BO₃ groups"}, {"frequency_cm-1": 737, "symmetry": "A′ (⊥ b)", "relative_intensity": 5, "raman_active": true, "kinetic_energy": "B 79%, O 21%", "motion": "bends BO₃ groups"}, {"frequency_cm-1": 746, "symmetry": "A″ (∥ b)", "relative_intensity": 1, "raman_active": true, "kinetic_energy": "B 80%, O 20%", "motion": "bends BO₃ groups"}, {"frequency_cm-1": 748, "symmetry": "A′ (⊥ b)", "relative_intensity": 9, "raman_active": true, "kinetic_energy": "B 79%, O 21%", "motion": "bends BO₃ groups"}, {"frequency_cm-1": 936, "symmetry": "A″ (∥ b)", "relative_intensity": 0, "raman_active": true, "kinetic_energy": "O 99%", "motion": "stretches B–O symmetrically"}, {"frequency_cm-1": 938, "symmetry": "A′ (⊥ b)", "relative_intensity": 0, "raman_active": true, "kinetic_energy": "O 99%", "motion": "stretches B–O symmetrically"}, {"frequency_cm-1": 948, "symmetry": "A′ (⊥ b)", "relative_intensity": 0, "raman_active": true, "kinetic_energy": "O 100%", "motion": "stretches B–O symmetrically"}, {"frequency_cm-1": 1227, "symmetry": "A′ (⊥ b)", "relative_intensity": 70, "raman_active": true, "kinetic_energy": "B 75%, O 25%", "motion": "stretches B–O antisymmetrically"}, {"frequency_cm-1": 1257, "symmetry": "A″ (∥ b)", "relative_intensity": 100, "raman_active": true, "kinetic_energy": "B 75%, O 25%", "motion": "stretches B–O antisymmetrically"}, {"frequency_cm-1": 1267, "symmetry": "A′ (⊥ b)", "relative_intensity": 57, "raman_active": true, "kinetic_energy": "B 73%, O 27%", "motion": "stretches B–O antisymmetrically"}, {"frequency_cm-1": 1289, "symmetry": "A″ (∥ b)", "relative_intensity": 0, "raman_active": true, "kinetic_energy": "B 75%, O 25%", "motion": "stretches B–O antisymmetrically"}, {"frequency_cm-1": 1309, "symmetry": "A′ (⊥ b)", "relative_intensity": 0, "raman_active": true, "kinetic_energy": "B 72%, O 28%", "motion": "stretches B–O antisymmetrically"}, {"frequency_cm-1": 1352, "symmetry": "A″ (∥ b)", "relative_intensity": 0, "raman_active": true, "kinetic_energy": "B 70%, O 29%", "motion": "stretches B–O antisymmetrically"}]}, "ground_state": {"method": "r²SCAN", "program": "dft", "energy_above_hull_meV_per_atom": 0, "magnetic_order": "antiferromagnetic"}, "notes_on_the_results": {"notes": ["The Born charges, as means over directions and each element's atoms, are 2.41 for Ca, 3.75 for Gd, 2.00 for B and −1.94 for O. A line's dipole needn't follow from the mean Born charges, since their principal values run from 0.41 to 3.08 for B and from −2.96 to −1.33 for O."]}, "run_times": {"this_property": ["r²SCAN finite-difference Γ-point phonons with their ground state (36 atoms, 36 k-points, spin-polarised): 33 min on 16 vCPUs (AMD EPYC).", "r²SCAN single point with Berry-phase polarisation, 109 runs (36 atoms, 36 k-points, spin-polarised): 27 to 92 s each on 16 vCPUs, summing to 71 min.", "HSE06 single point (36 atoms, 8 k-points, spin-polarised): 52 s on 16 vCPUs (AMD EPYC).", "HSE06 DFPT permittivity and Born charges with their ground state (36 atoms, 8 k-points, further k-points of its own for the field's response, spin-polarised): 6.7 min on 32 vCPUs (AMD EPYC).", "Together these used 31 vCPU-hours."]}}